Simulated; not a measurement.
{"formula": "Ba2LaOsO6", "space_group": "Fm-3m", "property": "magnetocrystalline anisotropy and orbital moments", "method": {"name": "r²SCAN with spin–orbit coupling, in the projected form, by second variation", "program": "dft", "known_error": "On insulators with first-row d³ or high-spin d⁵ ions in our tests, it missed the measured anisotropy by up to 0.35 meV per magnetic atom. On eight of those in the DFT code, second variation missed by up to 0.13 meV, which was half of that crystal's measured value, and gave the wrong sign for one with a tiny anisotropy. r²SCAN has no unique form for spins that can tilt. On 60 random magnets with small cells, in the DFT code but with older PAW data and coarser k-meshes, the spin–orbit part in its multicollinear form, which we trust less, differed from the projected form's by a median of 21%, and had the other sign for 6. In the projected form, second variation came within 10% of self-consistent runs for 56 of the 58 of those that had both."}, "notes": ["These values belong to the calculated collinear order, which may well not be the real one, and another order would have others.", "With so heavy an element, second variation can be a third off a self-consistent result.", "With 4d and 5d ions we have set three insulators against measurements, whose sizes are uncertain by a factor of two or three. For SrRu₂O₆ and NaOsO₃ r²SCAN gave the measured easy axis, but a smaller size, by up to about five times, or fifteen with canting left out. For (NH₄)₂ReF₆, with rubidium standing in for its ammonium, it gave about twice the size that a powder's susceptibility suggests, and the other sign.", "The anisotropy is for 0 K, and includes the dipolar energy. We haven't tested the orbital moments against measurements.", "The remaining notes are on the crystal's structure and ground state.", "The magnetic orders were compared without spin–orbit coupling, which is strong on Os, and can change which is lowest.", "r²SCAN can choose the wrong magnetic order, or give one to a crystal that really has none."], "caution": "The crystal's structure or ground state is in some doubt; see the notes after the results.", "values": {"anisotropy_constant_MJ_per_m3": 1.58, "anisotropy_energy_meV_per_magnetic_atom": 1.6, "easy_axis": "c", "direction_is_clear_of_the_known_error": true, "orbital_moments_μB": {"spins along c": {"Os": -0.079, "O": 0.008}, "spins along [110]": {"Os": -0.079, "O": 0.008}}}, "structure": {"cell": {"a": 8.602}, "sites": [["Ba", "8c", 0.25, 0.25, 0.25], ["La", "4a", 0, 0, 0], ["Os", "4b", 0.5, 0.5, 0.5], ["O", "24e", 0.2722, 0, 0]], "relaxed_in": "r²SCAN", "starting_structure": "a calculated one from the Open Quantum Materials Database"}, "ground_state": {"method": "r²SCAN", "program": "dft", "energy_above_hull_meV_per_atom": 6, "magnetic_order": "antiferromagnetic"}, "notes_on_the_results": {"notes": ["In the calculated order, spins are opposed in 2/3 of the Os–Os pairs at 6.08 Å and in none at 8.60 Å. The real crystal's pattern can be another.", "Spin–orbit coupling is added to the collinear state by second variation. In r²SCAN the spin moments within atomic spheres are Os ±1.36, O ±0.09 μB. Without spin–orbit coupling, and on a rough k-mesh, the gap is about 0.8 eV.", "The easy axis is c. Spins at right angles to it, along [110], cost 1.57 meV per magnetic atom more, so K = 1.58 MJ/m³. The order has less symmetry than the crystal, and this is for the domain whose spins are reversed by the shortest step along [011] and kept by that along [110].", "In meV per magnetic atom, the energy along [110] less that along c is made of +1.58 from spin–orbit coupling in second variation and −0.01 from the dipolar fields between the atoms (without a sample's shape). Half the change in each element's spin–orbit energy is Ba −0.12, La +0.02, Os +1.55, O +0.01. That splits what two elements cause together equally between them, and would add up to the first part if second order were exact.", "Orbital moments are means over a site's atoms, projected on orthogonalised (Löwdin) atomic orbitals, in second variation, and positive where parallel to the atom's spin.", "The dipolar part is summed over the spin density of the run without spin–orbit coupling. It leaves out each atom's field on itself, taking an atom to be all the points that lie nearest to it.", "In its projected form, r²SCAN sees the spin density only along the direction that is being tested, so a tilt of the spins away from that direction has no exchange field.", "The finest k-mesh has 512 points, with a smearing of 0.05 eV. The directions are compared by their free energies at that smearing. The PAW data and the cutoff, of 594 eV, are the defaults of the DFT code.", "The remaining notes are on the crystal's structure and ground state.", "The crystal lies 6 meV per atom above another structure of this formula, one from our own calculations in space group C2/m.", "Without a U, the gap in r²SCAN of a compound with moments on an open d shell can be several times too narrow."]}, "run_times": {"this_property": ["r²SCAN single point (20 atoms, 64 k-points, spin-polarised): 48 s on 4 vCPUs (Intel Xeon).", "NumPy and SciPy, dipolar sum over the spin density: 22 s on 4 vCPUs (Intel Xeon).", "r²SCAN single point with force-theorem magnetic anisotropy, continued from the converged state, 2 runs (20 atoms, 64 k-points, spin-polarised): 2.6 min and 7.4 min (512-point k-mesh for the non-self-consistent bands) on 4 vCPUs (Intel Xeon).", "Together these used 44 vCPU-minutes."]}}